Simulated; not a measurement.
{"fragment": "NiCp", "formula": "NiC5H5", "abbreviations": {"Cp": "cyclopentadienyl, C5H5"}, "face": "NiAl(110)", "about": "Part of a network of reactions for the thermal atomic layer deposition of NiAl on itself. The slab was cut from the crystal at rev-vdW-DF2's lattice (a = 2.881 Å), and is 6.2 Å thick, with its lowest 50% of atoms held and Al and Ni outermost. In rev-vdW-DF2 it had the lowest surface energy of 8 endings of 5 low-index faces that aren't polar, each in its smallest cell, at chemical potentials midway between those of the film's equilibria with its two neighbouring solids. In rev-vdW-DF2's tests of this slab with Cl, CO and an adatom, a finer k-mesh than the energies' moved an energy of adsorption by up to 0.02 eV (1.2%), a wider cell (where the site was the same) by 0.01 eV (1.1%), and more held layers by 0.04 eV (2.9%), where the percentages are of those energies' mean size.", "method": "Plane-wave PAW DFT. rev-vdW-DF2 made the structures and vibrations, from starts that learned potentials proposed, and r²SCAN+rVV10, optB88-vdW and RPBE are single points on those structures. optB88-vdW is close kin to rev-vdW-DF2, so their agreement shows little, and RPBE has no dispersion, so it binds large fragments too weakly. A star marks what is adsorbed. Each fragment is alone in its cell on a clean face, where a film that grows is crowded and rough. Energies are electronic, with no zero-point energy unless they say so. The slab is Al32Ni32, with its lowest 32 atoms held, in a cell of 0.94 nm² by 22.5 Å, with a dipole correction. Its k-mesh is 2×2 shifted for structures and 3×3 for energies, which are extrapolated from a Gaussian smearing of 0.2 eV. Each energy had a search for lower electronic states. rev-vdW-DF2's also tested for a magnet, and the other methods have spin only where it found one. Free molecules and solids were relaxed in rev-vdW-DF2 too, in cells and meshes of their own, and each method has one cutoff for them and the slab. Atoms count as bonded within 1.22 times the sum of their covalent radii plus 0.1 Å, and hollows of different stacking aren't told apart. Wavenumbers are with the slab held still, so by the reduced mass the stretch of a bond to one of its atoms is too low, by up to about half where that atom is much the lighter.", "search": "The learned potential PET-MAD relaxed 64 starts, which were made by docking it at random sites. It then tried 32 changes to the lowest. Another learned potential relaxed 96 more starts. DFT relaxed 3 of the proposed structures.", "known_errors": ["Against 9 binding energies of H, O and small molecules on Ru, Rh and Ir, derived from measurements, the mean absolute error was 0.33 eV (29% of the mean size) in rev-vdW-DF2, 0.49 (43%) in r²SCAN+rVV10, 0.33 (29%) in optB88-vdW and 0.29 (25%) in RPBE. In rev-vdW-DF2, all of them were too strong. RPBE's error is mostly that of NH₃ and two alkanes, which it binds too weakly or not at all. In rev-vdW-DF2, 7 differences between them of over 0.2 eV (0.61 on average) were 25% off, and 100% had the right sign. So rev-vdW-DF2 missed our pass mark (0.2 eV and 25%, with differences under 50% off and 85% right in sign). Trends between faces are barely tested. No measured case had a halogen, a precursor or a large ligand, or was on Mo or a compound.", "In all 26 whole reactions that were checked against tabulated enthalpies (of metal halides, carbonyls and RuO₄), all four methods put the way from the gaseous precursor to the film too far uphill, by a mean 1.6 to 1.9 eV a molecule (47% to 57% of the mean size). Their spread doesn't show this error, and how it's shared among the steps is unknown.", "A random 75 early fragments were searched again, about three times as hard and from another seed. In rev-vdW-DF2 that found a state over 0.1 eV lower (3% of a mean formation energy) in 6 of them, by at most 0.8 eV. The larger ones among them had had about 50 to 65 starts on PET-MAD, where later ones have 112."], "formation_energy_eV": {"reaction": "Ni(solid) + 5 CH4(g) → Ni(Cp)* + 7.5 H2(g)", "rev-vdW-DF2": 4.96, "r²SCAN+rVV10": 5.62, "optB88-vdW": 4.93, "RPBE": 6.16, "range": "1.23 eV, 23% of their mean size (0.69 eV without RPBE)", "signs": "agree"}, "in_rev-vdW-DF2": {"bonded": "Ni to 2 Al and 2 Ni", "bonds_to_the_slab_Å": {"Ni1–Ni(s)": [2.39, 2.4], "Ni1–Al(s)": [2.45, 2.46]}, "own_bonds_Å": {"Ni1–C2": 2.11, "Ni1–C4": 2.11, "C2–C4": 1.43, "Ni1–C6": 2.12, "C4–C6": 1.43, "Ni1–C8": 2.11, "C6–C8": 1.43, "Ni1–C10": 2.11, "C2–C10": 1.43, "C8–C10": 1.43}, "bader_charge_e": -0.62, "bader_charges_e": {"Ni1": -0.39, "C2": -0.1, "C4": -0.1, "C6": -0.11, "C8": -0.1, "C10": -0.1}, "work_function_eV": {"clean": 4.89, "with_it": 4.39}, "d_band_centre_of_the_bonded_atoms_when_clean_eV": -1.53, "largest_move_of_a_slab_atom_Å": 0.24, "wavenumbers_cm-1": "39 56 59 133 136 146 290 302 358 567 569 786 793 798 811 811 872 874 988 990 1036 1037 1104 1242 1322 1323 1400 1403 3128 3129 3140 3144 3152", "poses_and_their_eV_above_it_on_the_structures_mesh": [["Ni to 2 Al and 2 Ni", 0.0], ["Ni to 2 Al and 2 Ni", 0.18]], "structure_Å": "Ni1 0.00 0.00 1.56; C2 1.19 0.03 3.30; H3 2.28 0.04 3.32; C4 0.34 1.17 3.28; H5 0.67 2.21 3.28; C6 -1.02 0.71 3.27; H7 -1.90 1.34 3.29; C8 -1.00 -0.72 3.27; H9 -1.87 -1.37 3.27; C10 0.37 -1.14 3.29; H11 0.72 -2.17 3.31; Al(s) -1.61 1.14 0.08; Al(s) 1.60 -1.13 0.08; Ni(s) 0.96 1.37 -0.15; Ni(s) -0.98 -1.36 -0.15"}, "run_times": ["a search for a fragment's poses with the learned potential PET-MAD (75 atoms): 153 s on 16 vCPUs (AMD EPYC).", "relaxations with a learned potential, and not DFT (75 atoms): 13 s on one shared H100.", "rev-vdW-DF2 relaxation of a slab, 4 runs (64 to 75 atoms): 23 to 141 s each on 16 vCPUs (AMD EPYC).", "rev-vdW-DF2 single point on a slab, with a search for lower electronic states, 3 runs (64 to 75 atoms): 11 to 148 s each on 16 vCPUs (AMD EPYC).", "r²SCAN+rVV10 single point on a slab, with a search for lower electronic states, 2 runs (64 to 75 atoms): 68 to 71 s each on 16 vCPUs (AMD EPYC).", "optB88-vdW single point on a slab, with a search for lower electronic states, 2 runs (64 to 75 atoms): 18 to 36 s each on 16 vCPUs (AMD EPYC).", "RPBE single point on a slab, with a search for lower electronic states, 2 runs (64 to 75 atoms): 17 to 25 s each on 16 vCPUs (AMD EPYC).", "rev-vdW-DF2 force constants of an adsorbate by finite differences in the DFT code, 2 runs (75 atoms): 288 to 435 s each on 16 vCPUs (AMD EPYC)."]}